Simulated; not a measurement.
{"formula": "Tl2CaO4", "space_group": "Cmcm", "property": "relaxed structure and formation energy", "method": {"name": "r²SCAN", "program": "our DFT code", "known_error": "On oxides and halides in our tests, it missed measured formation enthalpies by 0.07 eV per atom and volumes by 1% on average. Its competing phases and elements may have used any of our builds. Put on one zero, their energies agreed within 0.13 meV per atom in nine of ten, but about one magnetic run in fifty ended in another state."}, "notes": ["The values with spin–orbit coupling rest on a further run, with no atom moved. All the others leave it out. In our tests on six compounds, our DFT code and VASP differed by 0.01 eV per atom on average in the coupling's effect on the formation energy.", "The hull is built from a list of measured and predicted phases of these elements, in the same method. Most of those were relaxed by a learned potential and then loosely by DFT, which in a few left the potential's cell as it was.", "Without spin–orbit coupling, which lowers free atoms of Tl, Pb, Bi and Po, the cohesive energy is too high.", "A label such as O1 counts that element's sites, in the structure's order.", "The formation energy is relative to hcp Tl, fcc Ca and O₂ molecules."], "caution": "Some of these results are doubtful; see the notes after them.", "values": {"formation_energy_eV_per_atom": -1.493, "energy_above_hull_meV_per_atom": 0, "cohesive_energy_eV_per_atom": 4.01, "band_gap_eV": 0.37, "gap_is_direct": false, "least_direct_gap_eV": 0.59, "density_g_per_cm3": 8.78, "volume_Å3_per_atom": 13.86, "magnetic_order": "none", "formation_energy_with_spin_orbit_eV_per_atom": -1.467, "band_gap_with_spin_orbit_eV": 0.36, "least_direct_gap_with_spin_orbit_eV": 0.59, "dimensions_of_bonding": 3, "is_polar": false, "nearest_neighbours_Å": {"Tl–O": 2.15, "Ca–O": 2.33}, "neighbours": {"Tl": "6 O at 2.15 to 2.37 Å [TlO₆ octahedron, uneven bonds, angles 84 to 99°]", "Ca": "8 O (2 at 2.33, 4 at 2.50 and 2 at 2.89 Å)", "O1": "4 Tl at 2.36 Å and 2 Ca at 2.89 Å", "O2": "2 Tl at 2.15 Å and 2 Ca at 2.33 Å", "O3": "3 Tl (1 at 2.20 and 2 at 2.37 Å) and 2 Ca at 2.50 Å"}, "shortest_distances_of_other_pairs_Å": {"Tl–Tl": 3.33, "Ca–Ca": 3.33, "Tl–Ca": 3.4}, "lowest_mixture_of_other_formulas": [{"formula": "Tl2Ca2O5", "space_group": "Cmc2_1", "share_of_atoms": 0.643, "formation_energy_eV_per_atom": -1.886, "structure_is_from": "the Materials Project"}, {"formula": "Tl2O3", "space_group": "Ia-3", "share_of_atoms": 0.357, "formation_energy_eV_per_atom": -0.783, "structure_is_from": "the Materials Project"}], "energy_above_that_mixture_meV_per_atom": -1}, "measured": ["Measured at an unlisted temperature: a = 3.326 Å, b = 11.022 Å and c = 10.479 Å (Goutenoire et al., Journal of Solid State Chemistry, 1995; COD 1000379). The relaxed volume is 1.0% larger. In the measured cell, the relaxed fractional coordinates put every atom within 0.14 Å of its measured place.", "Measured: volume 13.72 Å³/atom (diffraction)."], "structure": {"cell": {"a": 3.335, "b": 11.074, "c": 10.51}, "sites": [["Tl", "8f", 0, 0.3655, 0.072], ["Ca", "4c", 0, 0.1089, 0.25], ["O", "4a", 0, 0, 0], ["O", "4c", 0, 0.4619, 0.25], ["O", "8f", 0, 0.2804, 0.617]], "relaxed_in": "r²SCAN", "before_relaxation": {"source": "a measured one from the Crystallography Open Database", "space_group": "Cmcm", "cell": {"a": 3.326, "b": 11.022, "c": 10.479}, "sites": [["Tl", "8f", 0, 0.3652, 0.0725], ["Ca", "4c", 0, 0.1076, 0.25], ["O", "4a", 0, 0, 0], ["O", "4c", 0, 0.461, 0.25], ["O", "8f", 0, 0.287, 0.628]]}}, "notes_on_the_results": {"notes": ["A learned potential took the relaxation's first steps, and DFT finished it. Its relaxation looked for no distortion of lower symmetry, except any that an order of spins or orbitals brings. A separate calculation of its harmonic phonons, in the same method, gave an imaginary mode. That may mean that the crystal would distort at 0 K. These values are for the structure as given.", "With a gap as narrow as this crystal's, r²SCAN can put the wrong valley lowest, as it does in Ge.", "Through its 6 O, Tl shares edges with 5 Tl and 5 Ca, and corners with 3 Tl (Tl–O–Tl 121 to 180°) and 2 Ca. Through its 8 O, Ca shares faces with 2 Ca, edges with 10 Tl, and corners with 4 Tl and 2 Ca.", "Another structure of this formula, one built by analogy with a form of Tl₂SrO₄, in space group Pnma, lies 8 meV per atom above the crystal.", "The relaxed crystal is itself among the listed phases, one from the Materials Project, and the Materials Project or the COD lists a sample in its space group.", "No moments survive from a start with parallel spins.", "The band gap is indirect, from the zone-boundary point k = (0, 1, 0) to Γ. The least direct gap lies at Γ. Here k is in the reciprocal axes of the conventional cell.", "Spin–orbit coupling changes the gap by at most a third, and on average narrows the direct gaps by under a third of the least one, so the bands are taken not to be inverted by it.", "In r²SCAN, a gap as narrow as this crystal's is often half the real one, or less."]}, "run_times": {"relaxation_and_ground_state": ["Our DFT code, r²SCAN single point, 5 runs (14 atoms): from 5 s (80 k-points, light settings) to 19 s (192 k-points) on 4 vCPUs, summing to 64 s.", "Our DFT code, r²SCAN relaxation (14 atoms, 96 k-points, 4 steps): 4 s on 16 vCPUs (AMD EPYC).", "Our DFT code, r²SCAN single point with band energies, 2 runs (14 atoms, 108 k-points): 13 s (bands at 8 k-points) and 24 s (bands at 124 k-points) on 4 vCPUs.", "Our DFT code, r²SCAN+SOC single point with band energies, 2 runs (14 atoms, 80 k-points): 19 s (bands at 11 k-points) and 41 s (with a search for the band edges over many further k-points) on 4 vCPUs (Intel Xeon 6975P-C).", "Together these used 12 vCPU-minutes."]}}